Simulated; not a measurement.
{"formula": "Pd3Au2Zn", "space_group": "Cmmm", "property": "Bader charges", "method": {"name": "r²SCAN, with Bader's analysis of the density", "program": "our DFT code", "known_error": "In our tests on over 100 crystals, our DFT code's and VASP's mean charges of an element differed by 0.01 e in the median, and by about 0.3 e at most, in perchlorates, where our DFT code's match a calculation with all the electrons."}, "notes": ["A Bader charge is not an oxidation state: in a salt it's usually smaller, and in an alloy it also counts how the atoms share the space.", "Our own script averages the atoms' charges, and gives any maximum of the density on a bond between two like atoms of a non-metal or metalloid to those atoms.", "Electrons between the atoms, as in an electride, count as an atom's unless the density has a maximum there.", "The values leave out spin–orbit coupling."], "values": {"mean_charges_e": {"Pd": -0.08, "Au": -0.16, "Zn": 0.56}, "mean_basin_volumes_Å3": {"Pd": 15.6, "Au": 17.6, "Zn": 11.3}}, "structure": {"cell": {"a": 4.504, "b": 13.368, "c": 3.1}, "sites": [["Pd", "2a", 0, 0, 0], ["Pd", "4i", 0, 0.3483, 0], ["Au", "4j", 0, 0.1723, 0.5], ["Zn", "2c", 0.5, 0, 0.5]], "relaxed_in": "r²SCAN", "starting_structure": "a calculated one from the Alexandria database"}, "ground_state": {"method": "r²SCAN", "program": "our DFT code", "energy_above_hull_meV_per_atom": 10, "magnetic_order": "none"}, "run_times": {"this_property": ["Our DFT code, r²SCAN single point with Bader charges (6 atoms, 936 k-points): 24 s on 4 vCPUs (AMD EPYC)."]}}